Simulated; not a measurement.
{"formula": "BrCl", "space_group": "Cmcm", "property": "relaxed structure and formation energy", "method": {"name": "r²SCAN+rVV10", "program": "dft", "known_error": "On crystals of molecules or chains in our tests, it missed measured formation enthalpies by 0.07 eV per atom and volumes by 3% on average. Its competing phases and elements may have used any of our builds. Put on one zero, their energies agreed within 0.13 meV per atom in nine of ten, but about one magnetic run in fifty ended in another state."}, "notes": ["A learned potential took the relaxation's first steps, and DFT finished it. No distortion of lower symmetry was looked for, except any that an order of spins or orbitals brings, so the crystal may be unstable against one.", "The hull is built from a list of measured and predicted phases of these elements, in the same method. Most of those were relaxed by a learned potential and then loosely by DFT, which in a few left the potential's cell as it was.", "The formation energy is relative to solid Br₂ and Cl₂ molecules.", "The relaxed crystal is itself among the listed phases, one from the Materials Project.", "The gap of a halide in r²SCAN+rVV10 is typically 25 to 35% too narrow, by our tests."], "structure": {"cell": {"a": 6.391, "b": 4.569, "c": 7.702}, "sites": [["Br", "4a", 0, 0, 0], ["Cl", "4c", 0, 0.313, 0.25]], "relaxed_in": "r²SCAN+rVV10", "before_relaxation": {"source": "a calculated one from the Open Quantum Materials Database", "space_group": "Cmcm", "cell": {"a": 6.673, "b": 4.77, "c": 7.929}, "sites": [["Br", "4a", 0, 0, 0], ["Cl", "4c", 0, 0.2874, 0.25]]}}, "values": {"formation_energy_eV_per_atom": -0.132, "energy_above_hull_meV_per_atom": 0, "cohesive_energy_eV_per_atom": 1.53, "band_gap_eV": 1.95, "gap_is_direct": false, "least_direct_gap_eV": 2.07, "density_g_per_cm3": 3.41, "volume_Å3_per_atom": 28.11, "magnetic_order": "none", "dimensions_of_bonding": 1, "is_polar": false, "nearest_neighbours_Å": {"Br–Cl": 2.4}, "neighbours": {"Br": "2 Cl at 2.40 Å (180° apart)", "Cl": "2 Br at 2.40 Å (107° apart)"}, "lowest_mixture_of_other_formulas": [{"formula": "Br5Cl3", "space_group": "Pm", "share_of_atoms": 0.8, "formation_energy_eV_per_atom": -0.101, "structure_is_from": "our own calculations"}, {"formula": "Cl2", "space_group": "Cmce", "share_of_atoms": 0.2, "formation_energy_eV_per_atom": -0.207, "structure_is_from": "the Materials Project"}], "energy_above_that_mixture_meV_per_atom": -10}, "notes_on_the_results": {"notes": ["The strongest bonds, judged by their lengths, form chains, and the shortest contact between those is Br–Cl at 3.68 Å.", "Another structure of this formula, one built by analogy in space group P2_1/c, made of separate Br₂Cl₂ molecules, lies 15 meV per atom above the crystal.", "No moments survive from a start with parallel spins.", "The band gap is indirect, from the zone-boundary point k = (1, 0, 0) to a point near k = (0.96, 0, 0.35). At their nearest, the two edges' k-points lie 0.28 Å⁻¹ apart. The least direct gap lies at a point near k = (1, 0.11, 0). Here k is in the reciprocal axes of the conventional cell."]}, "run_times": {"relaxation_and_ground_state": ["The learned potential PET-MAD, first guess at the structure, which DFT may not use (4 atoms): 8 s on 4 vCPUs (AMD EPYC).", "r²SCAN+rVV10 single point (4 atoms, 96 k-points, spin-polarised): 8 s on 4 vCPUs (Intel Xeon).", "r²SCAN+rVV10 relaxation, 2 runs (4 atoms): 10 s (96 k-points, 7 steps) and 10 s (336 k-points, 2 steps) on 4 vCPUs (Intel Xeon).", "r²SCAN+rVV10 single point with band energies, 3 runs (4 atoms, 96 k-points): from 5 s (bands at 23 k-points) to 9 s (bands at 123 k-points) on 4 vCPUs (Intel Xeon), summing to 19 s.", "Together these used 3.7 vCPU-minutes."]}}